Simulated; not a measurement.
{"formula": "Sm2UN4", "space_group": "Pbam", "property": "band gap", "method": {"name": "HSE06, without phonons or spin–orbit coupling, but for the values that name the coupling", "program": "our DFT code", "known_error": "In our three tests on gaps that end in an empty f level, HSE06 without spin–orbit coupling lay 0 to 1.1 eV above the measured optical gap."}, "notes": ["HSE06's band edges were sought on its k-mesh, at points where the ground state's bands lie at or near their edges, and where its own levels pointed to a narrower gap. So a place that symmetry doesn't fix is usually taken from those bands, and is only rough.", "Real 4f levels can lie within the gap, and absorb light below it.", "Coordinates of k are in the reciprocal axes of the conventional cell.", "The remaining notes are on the crystal's structure and ground state.", "Sm is calculated as trivalent, with its 4f electrons held in the core, so their moment and levels are left out. Its PAW file is pslibrary's, regenerated with an added f projector that was set by agreement with VASP.", "Sm's empty 4f level may really lie below the conduction band, and narrow the gap.", "In our tests against measurement, r²SCAN bound U₂N₃ too strongly, by 0.12 to 0.15 eV per atom, though it had UN's formation energy right.", "The ground state's values with spin–orbit coupling are our DFT code's without it, plus the changes that VASP finds in r²SCAN, since our DFT code can't add it with our PAW files that hold 4f electrons in the core."], "caution": "The crystal's structure or ground state is in some doubt; see the notes after the results.", "structure": {"cell": {"a": 5.926, "b": 9.869, "c": 3.576}, "sites": [["Sm", "4g", 0.0656, 0.3226, 0], ["U", "2b", 0, 0, 0.5], ["N", "4g", 0.227, 0.0448, 0], ["N", "4h", 0.1399, 0.8097, 0.5]], "relaxed_in": "r²SCAN", "starting_structure": "a calculated one from the Alexandria database"}, "values": {"band_gap_eV": 2.36, "gap_type": "indirect", "valence_top_at": "zone-boundary point k = (0, 0, 0.5)", "conduction_bottom_at": "near k = (0.33, 0, 0)", "least_direct_gap_eV": 2.79, "least_direct_gap_at": "zone-boundary point k = (0, 0, 0.5)", "band_gap_with_spin_orbit_eV": 2.13, "least_direct_gap_with_spin_orbit_eV": 2.39}, "ground_state": {"method": "r²SCAN", "program": "our DFT code", "energy_above_hull_meV_per_atom": 0, "band_gap_eV": 1.3, "band_gap_with_spin_orbit_eV": 1.07, "magnetic_order_without_4f_moments": "none"}, "notes_on_the_results": {"notes": ["The gap with spin–orbit coupling is HSE06's, less the 0.23 eV that the coupling takes from the gap in VASP's r²SCAN on this structure. That is only an estimate, and may be too wide, since VASP's band edges weren't searched for. The least direct gap with it is estimated in the same way. The coupling can't be added in our DFT code, since our PAW files with 4f electrons in the core are only scalar-relativistic.", "The remaining notes are on the crystal's structure and ground state.", "The ground state's band edges weren't searched for again with spin–orbit coupling, so its gap with that may be too wide."]}, "run_times": {"this_property": ["Our DFT code, HSE06 single point with band energies (14 atoms, 72 k-points, bands at 6 k-points): 4.3 min on 16 vCPUs (Intel Xeon)."]}}